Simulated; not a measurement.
{"formula": "Mo5O14", "space_group": "P-1", "property": "band gap", "method": {"name": "HSE06, without phonons or spin–orbit coupling", "program": "dft", "known_error": "In our one test on a magnet of a 4d or 5d metal HSE06's gap was about 2 eV wider than the measured one, and in 44 magnetic insulators of 3d metals it missed by 0.7 eV on average."}, "notes": ["Whether the gap is direct is judged in the zone of the magnetic cell, which is twice as large as the crystal's primitive cell and folds its bands.", "An atomic sphere holds only a third to three quarters of a 4d or 5d ion's spin.", "The remaining notes are on the crystal's structure and ground state.", "The gap in r²SCAN+U may be too narrow, but a U on Mo or W can also open a gap in a crystal that is really a metal.", "r²SCAN+U can choose the wrong magnetic order, or give one to a crystal that really has none.", "With a U, an order of the d orbitals can distort a crystal far more than it really does."], "caution": "Some of these results are doubtful; see the notes after them.", "structure": {"cell": {"a": 5.479, "b": 6.744, "c": 30.921, "alpha": 91.07, "beta": 90.09, "gamma": 90.07}, "sites": [["Mo", "2i", 0.2261, 0.1998, 0.0349], ["Mo", "2i", 0.2318, 0.5462, 0.1306], ["Mo", "2i", 0.2403, 0.9087, 0.2255], ["Mo", "2i", 0.2423, 0.6273, 0.4179], ["Mo", "2i", 0.2471, 0.2774, 0.3188], ["Mo", "2i", 0.2572, 0.1258, 0.9178], ["Mo", "2i", 0.2592, 0.7723, 0.8194], ["Mo", "2i", 0.2618, 0.3958, 0.7278], ["Mo", "2i", 0.266, 0.0445, 0.6309], ["Mo", "2i", 0.2744, 0.6991, 0.5349], ["O", "2i", 0.0039, 0.0964, 0.197], ["O", "2i", 0.0136, 0.7495, 0.0951], ["O", "2i", 0.0171, 0.7888, 0.3996], ["O", "2i", 0.0199, 0.4349, 0.2986], ["O", "2i", 0.0355, 0.5873, 0.8566], ["O", "2i", 0.037, 0.2413, 0.7507], ["O", "2i", 0.0399, 0.8828, 0.6489], ["O", "2i", 0.0418, 0.5357, 0.5493], ["O", "2i", 0.0566, 0.9178, 0.9564], ["O", "2i", 0.2338, 0.4404, 0.3773], ["O", "2i", 0.2365, 0.7249, 0.1729], ["O", "2i", 0.2422, 0.4155, 0.0679], ["O", "2i", 0.2428, 0.0913, 0.2777], ["O", "2i", 0.2436, 0.765, 0.4798], ["O", "2i", 0.2573, 0.2647, 0.9797], ["O", "2i", 0.2578, 0.9143, 0.5681], ["O", "2i", 0.2617, 0.9397, 0.877], ["O", "2i", 0.2653, 0.5851, 0.7773], ["O", "2i", 0.2678, 0.2241, 0.6733], ["O", "2i", 0.443, 0.4181, 0.4563], ["O", "2i", 0.4582, 0.3821, 0.1486], ["O", "2i", 0.459, 0.0373, 0.0496], ["O", "2i", 0.4651, 0.0878, 0.3571], ["O", "2i", 0.4658, 0.7285, 0.2532], ["O", "2i", 0.4818, 0.2875, 0.8996], ["O", "2i", 0.4831, 0.9348, 0.799], ["O", "2i", 0.4839, 0.5932, 0.6955], ["O", "2i", 0.4869, 0.2488, 0.5951]], "relaxed_in": "r²SCAN+U (U = 2.7 eV on Mo)", "starting_structure": "a calculated one from the Materials Project"}, "values": {"band_gap_eV": 0.49, "gap_type": "direct", "least_direct_gap_eV": 0.49, "sizes_of_the_largest_moments_within_atomic_spheres_μB": {"Mo": 0.98, "O": 0.11}}, "ground_state": {"method": "r²SCAN+U", "program": "dft", "energy_above_hull_meV_per_atom": 6, "band_gap_eV": 0.65, "magnetic_order": "antiferromagnetic"}, "notes_on_the_results": {"notes": ["HSE06's state is the lower of two that were found with the d or f orbitals filled differently, by 2 meV per atom.", "HSE06 can hold up moments and open a false gap in a compound of a 4d or 5d metal that is really a metal, as many ruthenates and molybdates are.", "The remaining notes are on the crystal's structure and ground state.", "The crystal's relaxation began in space group P2_1/c with 76 atoms in the primitive cell, and didn't keep that symmetry."]}, "run_times": {"this_property": ["HSE06 single point with band energies, 2 runs (152 atoms, 4 k-points, bands at 3 k-points, spin-polarised): 18 to 24 min each on 32 vCPUs (Intel Xeon).", "PBEsol+U single point, 2 runs (152 atoms, 4 k-points, spin-polarised): 49 to 52 s each on 16 vCPUs (AMD EPYC).", "PBEsol+U search for the lowest filling of the orbitals (152 atoms, 4 k-points, spin-polarised, light settings): 80 min on 32 vCPUs (Intel Xeon).", "Together these used 65 vCPU-hours."]}}